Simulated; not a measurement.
{"formula": "Ti6IrSn", "space_group": "Pm-3", "property": "relaxed structure and formation energy", "method": {"name": "r²SCAN", "program": "dft", "known_error": "On alloys and other crystals with few anions or none in our tests, it missed measured formation enthalpies by 0.05 eV per atom and volumes by 1.5% on average. Its competing phases and elements may have used any of our builds. Put on one zero, their energies agreed within 0.13 meV per atom in nine of ten, but about one magnetic run in fifty ended in another state."}, "notes": ["A learned potential took the relaxation's first steps, and DFT finished it. No distortion of lower symmetry was looked for, except any that an order of spins or orbitals brings, so the crystal may be unstable against one.", "The values with spin–orbit coupling rest on a further run, with no atom moved and the spins started along c. All the others leave it out.", "The hull is built from a list of measured and predicted phases of these elements, in the same method. Most of those were relaxed by a learned potential and then loosely by DFT, which in a few left the potential's cell as it was.", "In our tests the cohesive energies of 22 transition metals missed by 0.4 eV per atom on average, and a compound carries its elements' errors in proportion.", "The states at the Fermi level are averaged over about 0.1 eV.", "The formation energy is relative to ω-Ti (lower in r²SCAN than its usual form), fcc Ir and grey Sn.", "Our list of phases has no other structure of this formula, so none was compared.", "r²SCAN puts grey tin, the reference for Sn, about 0.1 eV per atom too far below white tin, the metal (against the real difference in Mehl et al., arXiv:2010.07168). So a metal's formation energy can be about 0.1 eV too high for each Sn atom, as our fit to measured intermetallics also finds, with a wide scatter. That changes its energy above the hull only where elemental Sn is a competing phase."], "caution": "Some of these results are doubtful; see the notes after them.", "values": {"formation_energy_eV_per_atom": -0.443, "energy_above_hull_meV_per_atom": 36, "cohesive_energy_eV_per_atom": 5.25, "band_gap_eV": 0.0, "states_at_fermi_level_per_eV_per_atom": 1.08, "unenhanced_sommerfeld_coefficient_mJ_per_K2_per_mol_of_atoms": 2.54, "density_g_per_cm3": 7.46, "volume_Å3_per_atom": 16.64, "magnetic_order": "antiferromagnetic", "kind_of_order_is_decided_in_this_method": false, "net_moment_μB_per_formula_unit": 0.0, "formation_energy_with_spin_orbit_eV_per_atom": -0.447, "band_gap_with_spin_orbit_eV": 0.0, "states_at_fermi_level_with_spin_orbit_per_eV_per_atom": 1.08, "dimensions_of_bonding": 3, "is_polar": false, "nearest_neighbours_Å": {"Ti–Ti": 2.42, "Ti–Ir": 2.82, "Ti–Sn": 2.89}, "neighbours": {"Ti": "10 Ti (1 at 2.42, 1 at 2.69 and 8 at 3.13 Å), 2 Ir at 2.82 Å and 2 Sn at 2.89 Å", "Ir": "12 Ti at 2.82 Å [distorted icosahedron]", "Sn": "12 Ti at 2.89 Å [icosahedron]"}, "lowest_mixture_of_other_formulas": [{"formula": "Ti3Ir", "space_group": "Pm-3n", "share_of_atoms": 0.5, "formation_energy_eV_per_atom": -0.614, "structure_is_from": "the Materials Project"}, {"formula": "Ti3Sn", "space_group": "Pm-3n", "share_of_atoms": 0.5, "formation_energy_eV_per_atom": -0.344, "structure_is_by_analogy": true}], "energy_above_that_mixture_meV_per_atom": 36}, "structure": {"cell": {"a": 5.106}, "sites": [["Ti", "6f", 0.2367, 0, 0.5], ["Ir", "1a", 0, 0, 0], ["Sn", "1b", 0.5, 0.5, 0.5]], "relaxed_in": "r²SCAN", "before_relaxation": {"source": "a calculated one from the Open Quantum Materials Database", "space_group": "Pm-3", "cell": {"a": 5.098}, "sites": [["Ti", "6f", 0.2371, 0, 0.5], ["Ir", "1a", 0, 0, 0], ["Sn", "1b", 0.5, 0.5, 0.5]]}}, "notes_on_the_results": {"notes": ["The relaxed crystal is itself among the listed phases, one from OQMD.", "The magnetic order is undecided, since the lowest states are too close to rank with confidence. DFT often gives a metal weak moments that the real one lacks, so this one's may not be real."]}, "run_times": {"relaxation_and_ground_state": ["The learned potential PET-MAD, first guess at the structure, which DFT may not use (8 atoms): 15 s on 4 vCPUs (AMD EPYC).", "r²SCAN single point (8 atoms, 5×5×5 k-mesh, spin-polarised): 7 s on 4 vCPUs (AMD EPYC).", "r²SCAN relaxation (8 atoms, 250 k-points, 5 steps): 9 s on 4 vCPUs (AMD EPYC).", "r²SCAN single point, 6 runs (8 atoms): from 8 s (432 k-points, light settings) to 33 s (432 k-points, spin-polarised, light settings) on 4 vCPUs (AMD EPYC), summing to 2.0 min.", "r²SCAN single point, 4 runs (spin-polarised): from 15 s (8 atoms, 432 k-points, light settings) to 31 s (16 atoms, 7×7×7 k-mesh) on 16 vCPUs (AMD EPYC), summing to 78 s.", "r²SCAN single point with band energies (16 atoms, 7×7×7 k-mesh, bands at 145 k-points, spin-polarised): 60 s on 16 vCPUs (AMD EPYC).", "r²SCAN single point with density of states (16 atoms, 4×4×4 k-mesh, 8×8×8 k-mesh for the density of states, spin-polarised): 24 s on 16 vCPUs (AMD EPYC).", "r²SCAN+SOC single point with density of states (16 atoms, 4×4×4 k-mesh, 8×8×8 k-mesh for the density of states): 2.9 min on 16 vCPUs (AMD EPYC).", "Together these used 1.7 vCPU-hours."]}}